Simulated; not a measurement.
{"material": "Hf0.5Zr0.5O2 with Y on 6.25% of the cation sites and compensating vacancies on 1.56% of the O sites, as a (001) film at +2% biaxial strain", "series": ["Hf0.5Zr0.5O2 with 2 X on cation sites and 1 anion vacancy, in a cell of 32 formula units, as a (001) film at +2% strain: the element X changes", "Hf0.5Zr0.5O2 with 2 Y on cation sites and 1 anion vacancy, in a cell of 32 formula units, as a (001) film: the strain changes", "Fluorite oxides with 2 Y on cation sites and 1 anion vacancy, in a cell of 32 formula units, as a (001) film at +2% strain: the host changes", "Hf0.5Zr0.5O2 with 2n Y on cation sites and n anion vacancies, in a cell of 32 formula units, as a (001) film at +2% strain: the number n changes"], "method": "Plane-wave PAW DFT in our DFT code, with static nuclei, in a neutral periodic cell of 32 formula units, Hf15Zr15Y2O63. Structures were searched with the learned potential PET-MAD, which also proposed the steps, and relaxed on r²SCAN+rVV10's forces at the k-point (¼, ¼, ¼). Values in r²SCAN, PBEsol and LDA are each relaxed again in that functional, on its own lattice, and HSE06's are single points on the r²SCAN+rVV10 structures. Energies, gaps and charges are taken on four k-points that include Γ, after a search for lower electronic states, which also tries spin in the main method, and in the others if the gap is narrow. A gap is between the last filled and the first empty level there, a defect's included. The smooth cutoff is centred at 570 eV, or 510 eV in HSE06. The film is a bulk cell with no surfaces, whose plane is held at this strain from the same composition's stress-free polar phase (positive is tensile). It can stretch and shear out of that plane. The polar phase's long axis is a, its polar and spacer layers alternate along b, and its polar axis is c. Space groups are those of the pure oxides. The starting state was tested for a plateau by relaxing its atoms further, towards 0.001 eV/Å, and then its cell if they moved, and any fall of over 0.5 meV per formula unit was kept. The reversed states and any minimum on a route weren't tested so. The cations are in one fixed quasi-random arrangement. Coordinations are Hoppe's effective ones, with their weighted bond lengths. The dopants' and vacancies' sites aren't searched again in the reversed state, so it can differ in energy. Uniform reversal is a climbing elastic band on which the rows of anions along c are held in step, as is the ions' net shift along a and b. The atoms are otherwise free. A barrier is its top over the starting state. That top wasn't tested for a second unstable direction, so a lower way may lie beside it. The polarisation is half the charge that a reversal moves along c, by Berry phases. Those phases, and the images' and the reversed state's energies, are at (¼, ¼, ¼). The steepest slope is the field along c at which the band's own path would run downhill throughout. Nothing is relaxed in a field, so it only estimates the intrinsic coercive field. Real films switch by nuclei and moving walls, at lower fields. The free path holds no atoms, and its barrier depends on the cell's size. It was searched with PET-MAD, on which its way between the saddles rests. The other methods have only the saddle that is highest in the main one.", "known_errors": ["The checks against measurements give mean differences, for r²SCAN+rVV10 unless another method is named. Our marks were set beforehand. A value's is in brackets, and changes between compositions or stresses have to be within 50% of their size, with 80% going the right way.", "The polarisation by the tetragonal route, against spontaneous ones inferred from Y-doped HfO2 films: 12% off on 3 values (mark 20%). This met our marks.", "That polarisation, against √3 times the remanent one of (111) HfO2 films with Ce, Y or Zr: 2.1 times as large on 5 values (mark 20%); the changes are 46% off; 2 of 2 go the right way. This missed our marks. A remanent value counts only the part of a film that is polar and switches.", "The steepest slope of a uniform reversal's energy against its polarisation, on the route where it's least, against the coercive fields along c of (111) HfO2 films with Ce, Y or Zr: 7.7 times as large on 5 values (mark 50%). This missed our marks. Films switch by nuclei and moving walls.", "Barriers have no measured values. Other dopants weren't checked, nor the effects of vacancies or strain.", "VASP's r²SCAN+rVV10 differs by 4% on 22 barriers (of 74 meV per formula unit on average).", "In undoped crystals, on 24 barriers (of 106 meV per formula unit on average), the differences from the RPA are 5% for r²SCAN+rVV10, 7% for r²SCAN, 5% for PBEsol, 9% for LDA and 12% for HSE06.", "The free path is searched twice, the second time harder, and the lower sound one is kept. ", "Our DFT code warns that the Berry phases' mesh is coarse, but 2×2×4 k-points changed 15 polarisations by 0.3% at most.", "Another quasi-random arrangement of the dopants changed 48 uniform barriers by 11% on average, and 37 meV per formula unit at most."], "doubts": ["Some of these results are doubtful; see the notes after them."], "starting_state": {"r²SCAN+rVV10": {"a_b_c_A": [5.368, 5.156, 5.032], "angles_deg": [89.7, 90.1, 90.0], "volume_per_cation_site_A3": 34.81, "by_element": {"Y": {"coordination": 6.3, "bond_A": 2.275, "bader_charge_e": 2.25}, "Hf": {"coordination": 6.6, "bond_A": 2.143, "bader_charge_e": 2.73}, "Zr": {"coordination": 6.5, "bond_A": 2.152, "bader_charge_e": 2.69}, "O": {"coordination": 3.3, "bond_A": 2.152, "bader_charge_e": -1.36}}, "mean_anion_shifts_from_fluorite_A": {"tetragonal_along_a": 0.368, "polar_along_c": 0.251, "antipolar_along_c": 0.256}, "mean_stress_in_the_plane_GPa": 8.0}, "gap_eV": {"r²SCAN+rVV10": 3.77, "HSE06": 4.88}}, "uniform_reversal": {"by the tetragonal structure": {"motion": "The threefold oxygens go back through their fluorite sites, and the same layers end polar.", "barrier_meV_per_formula_unit": {"r²SCAN+rVV10": 44.7, "LDA": 45.7, "HSE06": 39.3}, "polarisation_uC_per_cm2": {"r²SCAN+rVV10": 41.9, "r²SCAN": 39.2, "PBEsol": 42.7, "LDA": 46.1}, "reversed_state's_energy_meV_per_formula_unit": {"r²SCAN+rVV10": 14.8, "r²SCAN": 14.4, "PBEsol": 13.4, "LDA": 13.4}, "no_field": "In r²SCAN+rVV10, r²SCAN, PBEsol and LDA the band takes another way, or is too irregular for one.", "r²SCAN+rVV10": {"tetragonal_minimum": "none, so the band may pass by other structures", "note": "A structure on the way lies below both polar states, so they're only metastable against it.", "anions'_mean_travel_against_the_cations_A": 0.493, "effective_charge_of_an_anion_over_that_travel_e": -1.87, "images": {"charge_switched_uC_per_cm2": [0.0, 5.4, 11.0, 16.8, 23.2, 29.4, 35.3, 39.3, 43.6, 43.0, 42.4, 42.0, 42.1, 42.9, 43.8, 44.9, 45.5, 45.6, 45.5, 48.6, 52.8, 58.2, 64.1, 69.9, 74.7, 79.6, 83.7], "energy_meV_per_formula_unit": [0.0, 5.3, 14.7, 19.7, 16.6, 5.2, -11.7, -29.4, -26.8, -9.7, 8.8, 24.5, 35.5, 41.5, 44.4, 41.4, 30.5, 15.1, -0.3, -0.3, 13.0, 23.3, 29.1, 29.6, 26.4, 19.4, 14.8], "largest_force_left_eV_per_A": 0.07}}, "top": {"r²SCAN+rVV10": {"a_b_c_A": [5.368, 5.156, 5.06], "angles_deg": [90.8, 93.8, 90.0], "volume_per_cation_site_A3": 34.93, "by_element": {"Y": {"coordination": 6.6, "bond_A": 2.277, "bader_charge_e": 2.25}, "Hf": {"coordination": 6.0, "bond_A": 2.12, "bader_charge_e": 2.73}, "Zr": {"coordination": 5.8, "bond_A": 2.127, "bader_charge_e": 2.68}, "O": {"coordination": 3.0, "bond_A": 2.131, "bader_charge_e": -1.36}}, "mean_anion_shifts_from_fluorite_A": {"tetragonal_along_a": 0.331, "polar_along_c": -0.008, "antipolar_along_c": -0.042}, "mean_stress_in_the_plane_GPa": 6.0}, "gap_eV": {"r²SCAN+rVV10": 4.2, "HSE06": 5.31}}}, "with the layers changing roles": {"motion": "The spacer layers turn polar as the polar ones turn into spacers. Halfway is the Pbcn structure, or the tetragonal one where the antipolar shift vanishes.", "barrier_meV_per_formula_unit": {"r²SCAN+rVV10": 19.8, "r²SCAN": 9.5, "PBEsol": 13.6}, "HSE06_along_the_band": {"about": "The r²SCAN+rVV10 top is image 4, where the start is 0. HSE06 was run on each inner image whose r²SCAN+rVV10 energy over the start is positive and exceeds 80% of HSE06's at that top, and its highest counts as its top. Its own path wasn't relaxed.", "energy_by_image_meV_per_formula_unit": {"2": 4.6, "3": 7.5, "4": 7.2, "5": -12.2, "9": -7.7, "10": 5.6, "11": 6.8, "the band's end": 7.7}}, "polarisation_uC_per_cm2": {"r²SCAN+rVV10": 41.4, "r²SCAN": 38.3, "PBEsol": 41.9, "LDA": 45.6}, "steepest_slope_as_a_field_there_and_back_MV_per_cm": {"r²SCAN+rVV10": [20.6, 17.4], "r²SCAN": [24.9, 22.2], "PBEsol": [27.3, 28.9]}, "reversed_state's_energy_meV_per_formula_unit": {"r²SCAN+rVV10": 9.2, "r²SCAN": 7.4, "PBEsol": 9.3, "LDA": 11.5}, "no_field": "In LDA the band takes another way, or is too irregular for one.", "antipolar_shift_near_halfway_A": {"r²SCAN+rVV10": 0.23, "r²SCAN": 0.27, "PBEsol": 0.26, "LDA": 0.23}, "r²SCAN+rVV10": {"note": "A structure on the way lies below both polar states, so they're only metastable against it.", "anions'_mean_travel_against_the_cations_A": 0.488, "effective_charge_of_an_anion_over_that_travel_e": -1.87, "images": {"charge_switched_uC_per_cm2": [0.0, 3.6, 7.6, 12.0, 16.9, 29.1, 39.3, 47.8, 55.3, 66.1, 76.0, 79.3, 82.8], "energy_meV_per_formula_unit": [0.0, 3.2, 10.7, 17.1, 19.8, 6.1, -25.8, -41.0, -9.5, 6.6, 13.5, 11.7, 9.2], "largest_force_left_eV_per_A": 0.05}}, "top": {"r²SCAN+rVV10": {"a_b_c_A": [5.368, 5.156, 5.079], "angles_deg": [89.7, 93.2, 90.0], "volume_per_cation_site_A3": 35.09, "by_element": {"Y": {"coordination": 6.4, "bond_A": 2.278, "bader_charge_e": 2.25}, "Hf": {"coordination": 6.3, "bond_A": 2.123, "bader_charge_e": 2.73}, "Zr": {"coordination": 6.0, "bond_A": 2.127, "bader_charge_e": 2.69}, "O": {"coordination": 3.2, "bond_A": 2.133, "bader_charge_e": -1.36}}, "mean_anion_shifts_from_fluorite_A": {"tetragonal_along_a": 0.378, "polar_along_c": 0.152, "antipolar_along_c": 0.227}, "mean_stress_in_the_plane_GPa": 4.6}, "gap_eV": {"r²SCAN+rVV10": 3.8, "HSE06": 4.92}}}, "across the cation planes": {"motion": "The threefold oxygens go on through a plane of cations, by the Pbcm structure. That moves charge the opposite way to the other two routes.", "barrier_meV_per_formula_unit": {"r²SCAN+rVV10": 152.4, "r²SCAN": 169.8, "PBEsol": 153.8, "LDA": 143.0, "HSE06": 188.9}, "polarisation_uC_per_cm2": {"r²SCAN+rVV10": 69.1, "r²SCAN": 71.1, "PBEsol": 68.7, "LDA": 67.1}, "steepest_slope_as_a_field_there_and_back_MV_per_cm": {"r²SCAN+rVV10": [16.5, 15.6], "r²SCAN": [17.3, 16.7], "PBEsol": [16.6, 15.8], "LDA": [16.4, 15.6]}, "reversed_state's_energy_meV_per_formula_unit": {"r²SCAN+rVV10": 4.5, "r²SCAN": 4.7, "PBEsol": 4.1, "LDA": 3.7}, "r²SCAN+rVV10": {"anions'_mean_travel_against_the_cations_A": 0.734, "effective_charge_of_an_anion_over_that_travel_e": -2.08, "images": {"charge_switched_uC_per_cm2": [0.0, 8.1, 18.8, 32.6, 49.9, 68.9, 87.9, 105.0, 119.2, 129.9, 138.1], "energy_meV_per_formula_unit": [0.0, 8.8, 42.1, 88.8, 132.9, 152.3, 134.1, 89.9, 42.5, 12.8, 4.5], "largest_force_left_eV_per_A": 0.07}}, "top": {"r²SCAN+rVV10": {"a_b_c_A": [5.368, 5.156, 4.875], "angles_deg": [90.5, 89.9, 90.0], "volume_per_cation_site_A3": 33.73, "by_element": {"Y": {"coordination": 6.3, "bond_A": 2.29, "bader_charge_e": 2.24}, "Hf": {"coordination": 6.4, "bond_A": 2.139, "bader_charge_e": 2.72}, "Zr": {"coordination": 6.3, "bond_A": 2.155, "bader_charge_e": 2.67}, "O": {"coordination": 3.2, "bond_A": 2.142, "bader_charge_e": -1.35}}, "mean_anion_shifts_from_fluorite_A": {"tetragonal_along_a": 0.356, "polar_along_c": 0.6, "antipolar_along_c": 0.6}, "mean_stress_in_the_plane_GPa": 8.9}, "gap_eV": {"r²SCAN+rVV10": 3.58, "HSE06": 4.69}}}}, "easiest_uniform_route": {"r²SCAN+rVV10": "with the layers changing roles"}, "lowest_free_path_found": {"search": "PET-MAD relaxed 14 paths, towards 3 reversed states. The one that was kept, by its r²SCAN+rVV10 top, began as the route with the layers changing roles, taken as a moving front. It has 2 high summits in PET-MAD, of which r²SCAN+rVV10 refined 2.", "barrier_meV_per_formula_unit": {"r²SCAN+rVV10": 12.8, "r²SCAN": 7.6, "PBEsol": 10.6, "LDA": 17.0}, "note": "Its rows of oxygen are in step at its top, as at a saddle of uniform reversal, though a single atom can lead the motion there. That top is lower than the bands above found.", "PET-MAD": {"deepest_well_on_the_way_under_both_polar_states_meV_per_formula_unit": 58}, "r²SCAN+rVV10": {"barrier_eV_per_cell": 0.41, "rows_of_oxygen_at_the_top": {"under a fifth of the way": 0, "on their way": 0, "over four fifths of the way": 16}}, "top": {"r²SCAN+rVV10": {"a_b_c_A": [5.368, 5.156, 5.055], "angles_deg": [89.8, 92.4, 90.0], "volume_per_cation_site_A3": 34.95, "by_element": {"Y": {"coordination": 6.3, "bond_A": 2.267, "bader_charge_e": 2.24}, "Hf": {"coordination": 6.3, "bond_A": 2.123, "bader_charge_e": 2.73}, "Zr": {"coordination": 6.4, "bond_A": 2.141, "bader_charge_e": 2.69}, "O": {"coordination": 3.2, "bond_A": 2.139, "bader_charge_e": -1.36}}, "mean_anion_shifts_from_fluorite_A": {"tetragonal_along_a": 0.384, "polar_along_c": -0.201, "antipolar_along_c": 0.265}, "mean_stress_in_the_plane_GPa": 5.3}, "gap_eV": {"r²SCAN+rVV10": 3.87, "HSE06": 5.0}}}, "changes": {"from": "Hf0.5Zr0.5O2 with Y on 6.25% of the cation sites and compensating vacancies on 1.56% of the O sites, as a (001) film at 0% biaxial strain", "the barrier to uniform reversal by the tetragonal structure, in meV per formula unit": {"r²SCAN+rVV10": -2.8, "LDA": 5.1, "HSE06": -6.5, "methods_agree_on_the_sign": "no among these, but there is no value in r²SCAN and PBEsol", "note": "The other case's record lists a doubt on this."}, "the barrier to uniform reversal with the layers changing roles, in meV per formula unit": "Not compared, as the two cases' bands pass by different structures halfway.", "the barrier to uniform reversal across the cation planes, in meV per formula unit": {"r²SCAN+rVV10": 2.7, "r²SCAN": 8.5, "PBEsol": 2.0, "LDA": -6.6, "HSE06": 9.6, "methods_agree_on_the_sign": "no"}, "the barrier on the lowest free path found, in meV per formula unit": {"r²SCAN+rVV10": -21.3, "r²SCAN": -25.9, "PBEsol": -20.5, "LDA": -17.0, "methods_agree_on_the_sign": "yes", "note": "The other case's record lists a doubt on this. The two paths lead to different reversed states, by different routes, which the methods can rank differently. The two paths differ in kind, as only one has its rows in step at its top."}, "the polarisation that reverses by the tetragonal structure, in μC/cm²": {"r²SCAN+rVV10": -6.7, "r²SCAN": -7.7, "PBEsol": -6.6, "LDA": -5.0, "methods_agree_on_the_sign": "yes"}, "the polarisation that reverses across the cation planes, in μC/cm²": {"r²SCAN+rVV10": 2.4, "r²SCAN": 3.2, "PBEsol": 2.2, "LDA": 0.5, "methods_agree_on_the_sign": "yes"}}, "r²SCAN+rVV10_structure_at_the_top_with_the_layers_changing_roles": {"cell_A": [[10.735, 0.0, 0.0], [0.0, 10.312, 0.0], [-0.567, 0.053, 10.142]], "fractional_positions": {"Y": "0.0056 0.0088 0.0064; 0.2370 0.5059 0.2660", "Hf": "0.0239 0.0112 0.5018; 0.9785 0.2594 0.7663; 0.0198 0.5099 0.5023; 0.9856 0.7468 0.2557; 0.2734 0.2374 0.5035; 0.2707 0.7404 0.5022; 0.5042 0.2442 0.2659; 0.4835 0.2641 0.7695; 0.5101 0.5158 0.0026; 0.5175 0.5152 0.4963; 0.4843 0.7540 0.2587; 0.7349 0.9870 0.7707; 0.7584 0.2405 0.0021; 0.7757 0.2348 0.5053; 0.7609 0.7356 0.0017", "Zr": "0.9844 0.2511 0.2590; 0.0096 0.5134 0.0035; 0.9806 0.7525 0.7589; 0.2346 0.0012 0.2630; 0.2331 0.9866 0.7633; 0.2513 0.2303 0.9858; 0.2326 0.4994 0.7585; 0.2580 0.7378 0.0041; 0.5080 0.0150 0.0045; 0.5262 0.0118 0.5067; 0.4816 0.7528 0.7610; 0.7412 0.0029 0.2544; 0.7330 0.5017 0.2585; 0.7307 0.4983 0.7562; 0.7715 0.7407 0.4981", "O": "0.1529 0.1398 0.1296; 0.1147 0.1420 0.3777; 0.1787 0.1121 0.6171; 0.1106 0.1418 0.8676; 0.0730 0.3952 0.1653; 0.1675 0.3939 0.4344; 0.0647 0.4039 0.6752; 0.1634 0.3977 0.9238; 0.1342 0.6452 0.1223; 0.1132 0.6412 0.3774; 0.1593 0.6276 0.6206; 0.1040 0.6320 0.8714; 0.0713 0.9024 0.1863; 0.1807 0.9025 0.4267; 0.0669 0.8993 0.6687; 0.1568 0.8849 0.9140; 0.3973 0.1532 0.1218; 0.3708 0.1144 0.3750; 0.4311 0.1424 0.6192; 0.3565 0.1126 0.8715; 0.4089 0.3647 0.3901; 0.3165 0.3480 0.6733; 0.4049 0.3603 0.9271; 0.3939 0.6183 0.1247; 0.3703 0.6248 0.3792; 0.4081 0.6210 0.6237; 0.3562 0.6160 0.8754; 0.3206 0.8546 0.1685; 0.4285 0.8560 0.4211; 0.3210 0.8482 0.6676; 0.4079 0.8606 0.9169; 0.6432 0.1399 0.1307; 0.6230 0.1399 0.3824; 0.6804 0.1120 0.6238; 0.6037 0.1378 0.8781; 0.5539 0.4047 0.1691; 0.6656 0.3927 0.4176; 0.5639 0.4016 0.6647; 0.6532 0.3925 0.9152; 0.6427 0.6334 0.1242; 0.6123 0.6400 0.3729; 0.6567 0.6255 0.6182; 0.6071 0.6381 0.8754; 0.5648 0.9094 0.1718; 0.6777 0.8978 0.4142; 0.5699 0.8988 0.6729; 0.6557 0.8948 0.9268; 0.8857 0.1244 0.1335; 0.8667 0.1061 0.3820; 0.9288 0.1370 0.6198; 0.8497 0.1197 0.8719; 0.8118 0.3547 0.1660; 0.9183 0.3548 0.4163; 0.8155 0.3503 0.6697; 0.9080 0.3558 0.9238; 0.8916 0.6178 0.1233; 0.8631 0.6097 0.3731; 0.9080 0.6217 0.6221; 0.8532 0.6095 0.8749; 0.8191 0.8481 0.1690; 0.9306 0.8479 0.4228; 0.8174 0.8499 0.6668; 0.8967 0.8507 0.9102"}}, "notes_on_the_results": {"doubts": ["In r²SCAN the band by the tetragonal structure falls into another phase, and has its top between two forms of that, so its top (38.1 meV per formula unit) isn't counted as this route's barrier.", "In PBEsol the band by the tetragonal structure falls into another phase, and has its top between two forms of that, so its top (40.0 meV per formula unit) isn't counted as this route's barrier.", "In r²SCAN+rVV10 the band with the layers changing roles passes through a structure 41 meV per formula unit below both polar states. The barrier that is given counts from the start, and the climb out of that structure is larger.", "On the route with the layers changing roles none of HSE06's inner points lies above the end, so it's given no barrier.", "The free path reaches the same state as the route with the layers changing roles over a lower top whose rows are also in step, so that band's barrier may be only an upper bound. The rest of the free path needn't be uniform, though.", "In LDA the band with the layers changing roles settled on another way than in r²SCAN+rVV10, so its top (21.7 meV per formula unit) isn't counted as this route's barrier.", "In r²SCAN the band with the layers changing roles turns sharply at its highest image, which thus wasn't climbing when the band ended. So that barrier is only that image's height, and may be no saddle's.", "In PET-MAD the free path passes through a structure 58 meV per formula unit below both polar states. The barrier that is given counts from the start, and the climb out of that structure is larger.", "The structure found as the free path's top lies no higher than an end of its path in HSE06 (5.5 meV per formula unit), so it's no top there, and isn't given as a barrier."]}, "run_times": ["tighter r²SCAN+rVV10 relaxations of the phases in our DFT code, 6 runs (95 atoms): 50 to 94 s each on 8 vCPUs (AMD EPYC, Intel Xeon).", "one route's r²SCAN+rVV10 relaxations and elastic bands in our DFT code, with starts and steps from PET-MAD, 3 runs (95 atoms): 714 to 3,667 s each on 8 vCPUs (AMD EPYC, Intel Xeon).", "a search for paths with PET-MAD, and its r²SCAN+rVV10 saddles in our DFT code, 2 runs (95 atoms): 1,288 to 2,177 s each on 16 vCPUs (AMD EPYC, Intel Xeon).", "r²SCAN+rVV10 single points in our DFT code, with a search for lower electronic states and Bader charges (95 atoms): 2,598 s on 8 vCPUs (Intel Xeon).", "the phases, bands and saddle relaxed again in r²SCAN, in our DFT code, with steps from PET-MAD (95 atoms): 2,614 s on 8 vCPUs (AMD EPYC).", "tighter r²SCAN relaxations of the phases in our DFT code (95 atoms): 264 s on 8 vCPUs (AMD EPYC).", "r²SCAN single points in our DFT code, with a search for lower electronic states (95 atoms): 2,596 s on 8 vCPUs (Intel Xeon).", "the phases, bands and saddle relaxed again in PBEsol, in our DFT code, with steps from PET-MAD (95 atoms): 2,149 s on 8 vCPUs (AMD EPYC).", "tighter PBEsol relaxations of the phases in our DFT code (95 atoms): 184 s on 8 vCPUs (Intel Xeon).", "PBEsol single points in our DFT code, with a search for lower electronic states (95 atoms): 480 s on 8 vCPUs (Intel Xeon).", "the phases, bands and saddle relaxed again in LDA, in our DFT code, with steps from PET-MAD (95 atoms): 2,668 s on 8 vCPUs (Intel Xeon).", "tighter LDA relaxations of the phases in our DFT code (95 atoms): 108 s on 8 vCPUs (AMD EPYC).", "LDA single points in our DFT code, with a search for lower electronic states (95 atoms): 231 s on 8 vCPUs (Intel Xeon).", "HSE06 single points in our DFT code, with a search for lower electronic states (95 atoms): 5,108 s on 16 vCPUs (Intel Xeon).", "r²SCAN+rVV10 single points in our DFT code, with a search for lower electronic states and Berry phases (95 atoms): 7,135 s on 8 vCPUs (Intel Xeon).", "r²SCAN single points in our DFT code, with a search for lower electronic states and Berry phases (95 atoms): 2,325 s on 8 vCPUs (AMD EPYC).", "PBEsol single points in our DFT code, with a search for lower electronic states and Berry phases (95 atoms): 1,166 s on 8 vCPUs (Intel Xeon).", "LDA single points in our DFT code, with a search for lower electronic states and Berry phases (95 atoms): 599 s on 8 vCPUs (AMD EPYC).", "HSE06 single points in our DFT code, with a search for lower electronic states, 2 runs (95 atoms): 16 to 76 s each on one H100."]}